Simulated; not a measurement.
{"material": "HfO2 with Sr on 6.25% of the cation sites and compensating vacancies on 3.12% of the O sites, as a (111) film at +2% biaxial strain", "wanted": "its permittivity, stiffness and piezoelectric constants", "series": ["HfO2 with n Sr on cation sites and n anion vacancies, in a cell of 32 formula units, as a (111) film at +2% strain: the number n changes", "Fluorite oxides with 2 Sr on cation sites and 2 anion vacancies, in a cell of 32 formula units, as a (111) film at +2% strain: the host changes", "HfO2 with 2 Sr on cation sites and 2 anion vacancies, in a cell of 32 formula units, as a (111) film: the strain changes", "HfO2 with 2 X on cation sites and 2 anion vacancies, in a cell of 32 formula units, as a (111) film at +2% strain: the element X changes"], "method": "Plane-wave PAW DFT in our DFT code, at 0 K, in a neutral periodic cell of 32 formula units, Hf30Sr2O62, with a smooth cutoff centred at 570 eV (510 in HSE06). Structures were searched with the learned potential PET-MAD, and relaxed on the forces of r²SCAN+rVV10. The cations are in one fixed quasi-random arrangement. Vacancies and guest anions are on the lowest sites that a search of each stress-free phase found. The search for the tetragonal phase leans against forms in which Hf and Zr lose their eighth bond, so such a form can lie lower. The film is a bulk cell with no surfaces, whose plane is held at this strain from the same composition's stress-free polar phase (positive is tensile). It can stretch and shear out of that plane. The other phases are clamped to that plane, each in the lowest of the orientations that fit it best. One that wasn't found may last in an orientation that fits less well. Values in r²SCAN, PBEsol and LDA are each relaxed again in that functional, on its own lattice. Gaps are between the last filled and the first empty level on four k-points that include Γ, after a search for lower electronic states, and HSE06's are on the r²SCAN+rVV10 structures. Optical permittivities and Born charges are by perturbation theory, on k-points that our DFT code refines. The ions' harmonic response, the stiffness and the Berry phases are by finite differences on the k-point (¼, ¼, ¼).", "definitions": "Permittivities are relative and at fixed strain, stiffnesses are at fixed field, and piezoelectric constants are the proper ones. All are those of one domain, with no part from moving walls, hopping defects or a change of phase. Axes 1, 2 and 3 are x, y and z, which lie along or near each cell's a, b and c. In the polar phase a is the long axis, and c points along the polarisation as counted from the fluorite structure. The tetragonal phase has a cell like the fluorite's, and its fourfold axis is that of its largest shift, which is usually a. d33f is along the normal of the film, with the plane across it clamped. A mean is a third of the trace. Stiffnesses are the slopes of the stress in the strained state, and C13 is that of σ3. The effective polar frequency is that at which one vibration with all the Born charges' strength would give the ions' part of the permittivity. The shifts are means along axis 3, for a field or a strain along it, and linearity is tested only there. Coordinations are Hoppe's effective ones.", "known_errors": ["Mean errors of r²SCAN+rVV10 against measurements at room temperature, with marks that were set beforehand: monoclinic and polar fluorites' static permittivity, 17% on 4 values (mark 25%); bulk yttria-stabilised zirconia's static permittivity, 21% on 4 values (mark 20%) and 44% on 1 change with doping, which misses; doped tetragonal and cubic films' static permittivity, 41% on 6 values (mark 25%), which misses; yttria-stabilised zirconia's optical permittivity, 9% on 1 value (mark 10%).", "For HfO2 and its alloys alone, the sizes were off by these amounts: static permittivity −31 to +145% (8 values).", "For ZrO2 and its alloys alone, the sizes were off by these amounts: static permittivity −11 to +27% (6 values); optical permittivity +9% (1 value).", "Laboratories differ by up to about half on these permittivities. Stiffnesses, piezoelectric constants, strained films and uncompensated vacancies weren't checked against measurements.", "Against denser k-meshes, in one or two doped cells, the semilocal permittivities, stiffnesses and e33 moved by 0.2% at most, and the shears' e by under 2%, but the one k-point splits tetragonal HfO2's two equal principal values by up to 6%.", "In 16 polar cells VASP, along our DFT code's patterns of shifts, differed on average by 2.9% in the ions' part of ε33, 3.7% in e33 and 0.6% in C33.", "In 3 doped hafnias, the standard deviation between two or three quasi-random arrangements was 0 to 2% in the monoclinic phase's mean static permittivity, 1 to 5% in the polar one's, 18 to 39% in the tetragonal one's and 7 to 43% in e33.", "In 5 doped zirconias, the standard deviation between two or three quasi-random arrangements was 0 to 1% in the monoclinic phase's mean static permittivity, 1 to 10% in the polar one's, 2 to 7% in the tetragonal one's and 3 to 32% in e33."], "doubts": ["Some of these results are doubtful; see the notes after them."], "phases": {"polar orthorhombic (Pca2₁)": {"mean_static_permittivity": {"r²SCAN+rVV10": 26.3, "r²SCAN": 27.7, "PBEsol": 28.5, "LDA": 26.2}, "static_permittivity_normal_to_the_film": {"r²SCAN+rVV10": 26.1, "r²SCAN": 27.3, "PBEsol": 27.6, "LDA": 25.1}, "static_permittivity_11_22_33": {"r²SCAN+rVV10": [21.2, 25.6, 32.2], "r²SCAN": [21.8, 27.2, 34.1], "PBEsol": [22.7, 28.1, 34.8], "LDA": [21.4, 26.1, 31.1]}, "mean_optical_permittivity": {"r²SCAN+rVV10": 4.6, "r²SCAN": 4.57, "PBEsol": 4.99, "LDA": 5.02}, "e33_C_per_m2": {"r²SCAN+rVV10": -1.05, "r²SCAN": -1.53, "PBEsol": -1.38, "LDA": -1.01}, "e31_C_per_m2": {"r²SCAN+rVV10": -1.52, "r²SCAN": -2.36, "PBEsol": -1.79, "LDA": -0.95}, "e32_C_per_m2": {"r²SCAN+rVV10": -1.89, "r²SCAN": -2.22, "PBEsol": -1.95, "LDA": -1.46}, "e15_C_per_m2": {"r²SCAN+rVV10": -0.17, "r²SCAN": -0.34, "PBEsol": -0.28, "LDA": -0.09}, "e24_C_per_m2": {"r²SCAN+rVV10": 0.44, "r²SCAN": 0.33, "PBEsol": 0.42, "LDA": 0.52}, "d33f_pm_per_V": {"r²SCAN+rVV10": 2.69, "r²SCAN": 2.43, "PBEsol": 2.27, "LDA": 1.75}, "C11_C22_C33_GPa": {"r²SCAN+rVV10": [300, 366, 381], "r²SCAN": [257, 352, 365], "PBEsol": [280, 347, 357], "LDA": [329, 376, 384]}, "C23_C13_C12_GPa": {"r²SCAN+rVV10": [115, 92, 108], "r²SCAN": [101, 68, 84], "PBEsol": [105, 82, 97], "LDA": [122, 106, 122]}, "C44_C55_C66_GPa": {"r²SCAN+rVV10": [78, 58, 62], "r²SCAN": [71, 45, 48], "PBEsol": [71, 51, 51], "LDA": [79, 64, 70]}, "gap_eV": {"r²SCAN+rVV10": 4.41, "r²SCAN": 4.45, "PBEsol": 3.93, "LDA": 3.92, "HSE06": 5.54}, "lattice_constants_A": {"r²SCAN+rVV10": [5.255, 5.067, 5.135], "r²SCAN": [5.271, 5.083, 5.15], "PBEsol": [5.246, 5.068, 5.135], "LDA": [5.196, 5.025, 5.09]}, "what_explains_them_in_r²SCAN+rVV10": {"angles_deg": [91.3, 91.9, 91.8], "volume_per_cation_site_A3": 34.14, "density_g_per_cm3": 9.913, "by_element": {"Sr": {"coordination": 6.8, "bond_A": 2.498, "bader_charge_e": 1.6, "mean_born_charge_e": 2.61, "shift_against_O_pm_per_MV_per_cm": 0.97, "shift_against_O_pm_per_percent_of_strain": -1.43}, "Hf": {"coordination": 6.4, "bond_A": 2.128, "bader_charge_e": 2.72, "mean_born_charge_e": 5.15, "shift_against_O_pm_per_MV_per_cm": 1.24, "shift_against_O_pm_per_percent_of_strain": -0.74}, "O": {"coordination": 3.3, "bond_A": 2.133, "bader_charge_e": -1.37, "mean_born_charge_e": -2.58}}, "mean_stress_in_the_plane_GPa": 3.4, "anions'_mean_polar_shift_A": 0.206, "vacancies'_and_guest_anions'_sites": [{"what": "anion vacancy", "bonded_sites": ["Hf", "Hf", "Sr"], "nearest_dopant_A": 2.1, "nearest_vacancy_A": 7.1}, {"what": "anion vacancy", "bonded_sites": ["Hf", "Hf", "Sr"], "nearest_dopant_A": 2.0, "nearest_vacancy_A": 7.1}], "effective_polar_frequency_per_cm": 260, "ions'_part_of_the_permittivity_33": {"linear": 27.6, "between fields of ±1 MV/cm": 27.9}, "with_the_ions_clamped": {"e33_C_per_m2": 0.42, "C33_GPa": 435}, "ions'_part_of_e33_C_per_m2": {"linear": -1.47, "between strains of ±0.5%": -1.49}}}, "tetragonal (P4₂/nmc)": {"orientation": "It has its fourfold axis at about 55° to the film's normal.", "mean_static_permittivity": {"r²SCAN+rVV10": 28.1, "r²SCAN": 28.3, "PBEsol": 29.5, "LDA": 29.3}, "static_permittivity_normal_to_the_film": {"r²SCAN+rVV10": 22.7, "r²SCAN": 23.4, "PBEsol": 24.2, "LDA": 22.5}, "static_permittivity's_principal_values": {"r²SCAN+rVV10": [21.7, 28.6, 33.9], "r²SCAN": [22.6, 29.5, 32.7], "PBEsol": [23.3, 29.8, 35.4], "LDA": [21.7, 28.0, 38.0]}, "mean_optical_permittivity": {"r²SCAN+rVV10": 4.6, "r²SCAN": 4.57, "PBEsol": 4.99, "LDA": 5.02}, "gap_eV": {"r²SCAN+rVV10": 4.69, "r²SCAN": 4.69, "PBEsol": 4.12, "LDA": 4.09, "HSE06": 5.85}, "lattice_constants_A": {"r²SCAN+rVV10": [5.218, 5.112, 5.114], "r²SCAN": [5.239, 5.13, 5.122], "PBEsol": [5.213, 5.112, 5.111], "LDA": [5.159, 5.068, 5.066]}, "share_of_Hf_and_Zr_with_eight_bonds_of_those_that_vacancies_allow": {"r²SCAN+rVV10": 0.27, "r²SCAN": 0.18, "PBEsol": 0.22, "LDA": 0.22}, "what_explains_them_in_r²SCAN+rVV10": {"angles_deg": [91.0, 92.6, 91.8], "volume_per_cation_site_A3": 34.04, "density_g_per_cm3": 9.941, "by_element": {"Sr": {"coordination": 7.1, "bond_A": 2.482, "bader_charge_e": 1.6, "mean_born_charge_e": 2.58, "shift_against_O_pm_per_MV_per_cm": 0.95}, "Hf": {"coordination": 6.5, "bond_A": 2.133, "bader_charge_e": 2.73, "mean_born_charge_e": 5.17, "shift_against_O_pm_per_MV_per_cm": 1.05}, "O": {"coordination": 3.3, "bond_A": 2.141, "bader_charge_e": -1.37, "mean_born_charge_e": -2.58}}, "mean_stress_in_the_plane_GPa": 3.2, "anions'_mean_tetragonal_shift_along_a_b_c_A": [0.25, 0.01, 0.07], "vacancies'_and_guest_anions'_sites": [{"what": "anion vacancy", "bonded_sites": ["Hf", "Hf", "Hf", "Sr"], "nearest_dopant_A": 2.1, "nearest_vacancy_A": 5.8}, {"what": "anion vacancy", "bonded_sites": ["Hf", "Hf", "Hf", "Hf"], "nearest_dopant_A": 4.4, "nearest_vacancy_A": 5.8}], "effective_polar_frequency_per_cm": 249, "ions'_part_of_the_permittivity_33": {"linear": 25.5, "between fields of ±1 MV/cm": 25.6}}}, "monoclinic (P2₁/c)": {"orientation": "It has its long axis (when stress-free) at about 55° to the film's normal, its twofold axis at about 55° to the film's normal and the normal within its obtuse angle.", "mean_static_permittivity": {"r²SCAN+rVV10": 18.9, "r²SCAN": 18.9, "PBEsol": 21.1, "LDA": 18.5}, "static_permittivity_normal_to_the_film": {"r²SCAN+rVV10": 21.2, "r²SCAN": 20.4, "PBEsol": 25.6, "LDA": 19.8}, "static_permittivity's_principal_values": {"r²SCAN+rVV10": [15.7, 19.5, 21.6], "r²SCAN": [15.8, 20.1, 20.8], "PBEsol": [16.3, 20.6, 26.3], "LDA": [15.7, 19.5, 20.4]}, "mean_optical_permittivity": {"r²SCAN+rVV10": 4.58, "r²SCAN": 4.54, "PBEsol": 4.96, "LDA": 5.01}, "gap_eV": {"r²SCAN+rVV10": 3.94, "r²SCAN": 4.08, "PBEsol": 3.47, "LDA": 3.36, "HSE06": 5.06}, "lattice_constants_A": {"r²SCAN+rVV10": [5.153, 5.297, 4.987], "r²SCAN": [5.178, 5.305, 5.005], "PBEsol": [5.149, 5.299, 4.982], "LDA": [5.092, 5.262, 4.935]}, "what_explains_them_in_r²SCAN+rVV10": {"angles_deg": [90.3, 94.8, 90.4], "volume_per_cation_site_A3": 33.91, "density_g_per_cm3": 9.981, "by_element": {"Sr": {"coordination": 5.8, "bond_A": 2.407, "bader_charge_e": 1.59, "mean_born_charge_e": 2.64, "shift_against_O_pm_per_MV_per_cm": 0.28}, "Hf": {"coordination": 6.5, "bond_A": 2.117, "bader_charge_e": 2.71, "mean_born_charge_e": 5.1, "shift_against_O_pm_per_MV_per_cm": 0.6}, "O": {"coordination": 3.3, "bond_A": 2.12, "bader_charge_e": -1.36, "mean_born_charge_e": -2.55}}, "mean_stress_in_the_plane_GPa": -2.5, "vacancies'_and_guest_anions'_sites": [{"what": "anion vacancy", "bonded_sites": ["Hf", "Hf", "Sr"], "nearest_dopant_A": 2.0, "nearest_vacancy_A": 2.9}, {"what": "anion vacancy", "bonded_sites": ["Hf", "Hf", "Sr"], "nearest_dopant_A": 2.1, "nearest_vacancy_A": 2.9}], "effective_polar_frequency_per_cm": 321, "ions'_part_of_the_permittivity_33": {"linear": 14.7, "between fields of ±1 MV/cm": 14.7}}}}, "changes": {"from": "HfO2 with Sr on 6.25% of the cation sites and compensating vacancies on 3.12% of the O sites, as a (111) film at 0% biaxial strain", "the polar phase's static permittivity normal to the film": {"r²SCAN+rVV10": 4.1, "r²SCAN": 4.4, "PBEsol": 4.2, "LDA": 3.1, "methods_agree_on_the_sign": "yes"}, "the polar phase's e33, in C/m²": {"r²SCAN+rVV10": 0.34, "r²SCAN": -0.29, "PBEsol": -0.09, "LDA": 0.45, "methods_agree_on_the_sign": "no"}, "the polar phase's d33 with its plane clamped, in pm/V": {"r²SCAN+rVV10": 5.93, "r²SCAN": 6.15, "PBEsol": 5.37, "LDA": 4.27, "methods_agree_on_the_sign": "yes"}, "the tetragonal phase's static permittivity normal to the film, with its fourfold axis at about 55° to the film's normal": {"r²SCAN+rVV10": -11.6, "LDA": -7.7, "methods_agree_on_the_sign": "yes", "note": "In at least one method the other case's tetragonal cell is far from its pure phase."}}, "r²SCAN+rVV10_structure_of_the_polar_phase": {"cell_A": [[10.509, -0.112, -0.124], [-0.217, 10.132, -0.124], [-0.217, -0.112, 10.267]], "fractional_positions": {"Sr": "0.0077 0.0119 0.0034; 0.7442 0.5037 0.7528", "Hf": "0.9823 0.9877 0.5128; 0.0226 0.7542 0.7574; 0.0222 0.7522 0.2496; 0.9831 0.4851 0.9982; 0.9803 0.4932 0.5041; 0.0089 0.2601 0.7485; 0.9934 0.2631 0.2650; 0.7699 0.9735 0.7493; 0.7719 0.9960 0.2628; 0.7527 0.7651 0.0175; 0.7371 0.7550 0.4943; 0.7647 0.4940 0.2521; 0.7324 0.2490 0.0074; 0.7329 0.2494 0.5091; 0.5199 0.9805 0.9775; 0.4904 0.9905 0.4941; 0.4917 0.7518 0.7232; 0.5133 0.7567 0.2398; 0.4928 0.4843 0.0000; 0.4858 0.4893 0.4936; 0.4873 0.2556 0.7298; 0.5126 0.2565 0.2504; 0.2651 0.9968 0.7611; 0.2601 0.9980 0.2555; 0.2479 0.7605 0.0042; 0.2317 0.7660 0.5020; 0.2654 0.4981 0.7479; 0.2609 0.4941 0.2456; 0.2428 0.2687 0.9921; 0.2256 0.2598 0.4994", "O": "0.8661 0.8409 0.8742; 0.8854 0.8438 0.6297; 0.8646 0.8586 0.3825; 0.8872 0.8522 0.1409; 0.9469 0.5919 0.8320; 0.8232 0.5920 0.5460; 0.9343 0.5890 0.3192; 0.8153 0.5870 0.0592; 0.8707 0.3280 0.8889; 0.8823 0.3504 0.6221; 0.8565 0.3535 0.3773; 0.8848 0.3719 0.1355; 0.9260 0.0870 0.7915; 0.8106 0.0769 0.5682; 0.9309 0.0951 0.3470; 0.8397 0.1257 0.1214; 0.6215 0.8302 0.8659; 0.6280 0.8800 0.6202; 0.6110 0.8917 0.3707; 0.6492 0.8991 0.1210; 0.5869 0.6406 0.5864; 0.6814 0.6629 0.3144; 0.5770 0.6550 0.0730; 0.6002 0.3501 0.8782; 0.6121 0.3719 0.6103; 0.6134 0.3982 0.3690; 0.6357 0.3888 0.1233; 0.6818 0.0837 0.8876; 0.5809 0.1341 0.6050; 0.6698 0.1517 0.3388; 0.5578 0.1460 0.0923; 0.3758 0.8573 0.8685; 0.3794 0.8791 0.6199; 0.3631 0.8570 0.3723; 0.3999 0.8751 0.1166; 0.4636 0.5853 0.8255; 0.3394 0.6226 0.5956; 0.4312 0.5959 0.3250; 0.3296 0.5920 0.0774; 0.3587 0.3658 0.8662; 0.3747 0.3746 0.6172; 0.3554 0.3627 0.3699; 0.3875 0.3563 0.1208; 0.4250 0.1033 0.8476; 0.3284 0.1230 0.6033; 0.4214 0.1036 0.3401; 0.2501 0.1021 0.0877; 0.1350 0.8818 0.8757; 0.1353 0.8998 0.6284; 0.1128 0.8925 0.3814; 0.1515 0.8670 0.1398; 0.1965 0.6561 0.8304; 0.0779 0.6564 0.5818; 0.1849 0.6506 0.3365; 0.0842 0.6361 0.0880; 0.1177 0.3952 0.8776; 0.1328 0.3983 0.6265; 0.1062 0.3951 0.3769; 0.1277 0.3570 0.1256; 0.1674 0.1529 0.8366; 0.0699 0.1609 0.5759; 0.1680 0.1551 0.3299"}}, "notes_on_the_results": {"doubts": ["In every method the polar cell lies 26 to 29% of the way from the pure phase to the tetragonal phase, so its piezoelectric constants can be far from an undistorted one's.", "In every method the tetragonal cell has distorted with the cell's own period, and only 18 to 27% of the Hf and Zr that could have eight bonds keep them. That can halve its permittivity."]}, "run_times": ["one phase's search with PET-MAD, and its r²SCAN+rVV10 relaxations in our DFT code, 3 runs (94 atoms): 1,306 to 1,834 s each on 4 vCPUs (AMD EPYC).", "one phase's search with PET-MAD, and its r²SCAN+rVV10 relaxations in our DFT code, 3 runs (94 atoms): 2,087 to 3,249 s each on 8 vCPUs (AMD EPYC).", "one phase's r²SCAN+rVV10 relaxations in our DFT code as a clamped film, with starts and steps from PET-MAD, 3 runs (94 atoms): 134 to 467 s each on 8 vCPUs (AMD EPYC).", "r²SCAN+rVV10 relaxations and responses to fields and strains, for 3 phases, in our DFT code (94 atoms): 4,510 s on 16 vCPUs (Intel Xeon).", "the phases relaxed again in r²SCAN, in our DFT code, with steps from PET-MAD (94 atoms): 552 s on 8 vCPUs (Intel Xeon).", "r²SCAN relaxations and responses to fields and strains, for 3 phases, in our DFT code (94 atoms): 3,205 s on 16 vCPUs (AMD EPYC).", "the phases relaxed again in PBEsol, in our DFT code, with steps from PET-MAD (94 atoms): 230 s on 8 vCPUs (Intel Xeon).", "PBEsol relaxations and responses to fields and strains, for 3 phases, in our DFT code (94 atoms): 1,223 s on 16 vCPUs (AMD EPYC).", "the phases relaxed again in LDA, in our DFT code, with steps from PET-MAD (94 atoms): 394 s on 8 vCPUs (Intel Xeon).", "LDA relaxations and responses to fields and strains, for 3 phases, in our DFT code (94 atoms): 3,227 s on 16 vCPUs (Intel Xeon).", "HSE06 single points in our DFT code, with a search for lower electronic states (94 atoms): 37 s on one H100."]}